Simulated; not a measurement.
{"formula": "ErMgSn", "space_group": "I4/mmm", "property": "Bader charges", "method": {"name": "r²SCAN, with Bader's analysis of the density", "program": "our DFT code", "known_error": "In our tests on ten compounds of lanthanides with 4f in the core, our DFT code's charge on the lanthanide was 0.03 to 0.08 e higher than VASP's, and no other element's differed by more."}, "notes": ["A Bader charge is not an oxidation state: in a salt it's usually smaller, and in an alloy it also counts how the atoms share the space.", "Our own script averages the atoms' charges, and gives any maximum of the density on a bond between two like atoms of a non-metal or metalloid to those atoms.", "Electrons between the atoms, as in an electride, count as an atom's unless the density has a maximum there.", "The values leave out spin–orbit coupling.", "The remaining notes are on the crystal's structure and ground state.", "Er is calculated as trivalent, with its 4f electrons held in the core, so their moment and levels are left out. Its PAW file is pslibrary's, regenerated with an added f projector that was set by agreement with VASP.", "The ground state's values with spin–orbit coupling are our DFT code's without it, plus the changes that VASP finds in r²SCAN, since our DFT code can't add it with our PAW files that hold 4f electrons in the core."], "caution": "The crystal's structure or ground state is in some doubt; see the notes after the results.", "values": {"mean_charges_e": {"Er": 1.44, "Mg": 1.19, "Sn": -2.57}, "mean_basin_volumes_Å3": {"Er": 19.1, "Mg": 10.0, "Sn": 45.0}, "electrons_outside_the_atoms_per_formula_unit": 0.06}, "structure": {"cell": {"a": 4.354, "c": 15.756}, "sites": [["Er", "4e", 0, 0, 0.1666], ["Mg", "4c", 0, 0.5, 0], ["Sn", "4e", 0, 0, 0.363]], "relaxed_in": "r²SCAN", "starting_structure": "a calculated one from the Materials Project"}, "ground_state": {"method": "r²SCAN", "program": "our DFT code", "energy_above_hull_meV_per_atom": 0, "magnetic_order_without_4f_moments": "none"}, "notes_on_the_results": {"notes": ["The density has maxima away from the nuclei, whose 0.06 electrons per formula unit belong to no atom.", "The remaining notes are on the crystal's structure and ground state.", "Learned potentials relaxed some other structures of this formula and put them higher, and DFT didn't calculate them, so one may still be lower."]}, "run_times": {"this_property": ["Our DFT code, r²SCAN single point with Bader charges (6 atoms, 576 k-points): 12 s on 4 vCPUs (AMD EPYC)."]}}